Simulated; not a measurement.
{"material": "amorphous SiO₂/largely crystalline HfO₂ with an oxide layer of 75% Bi and 25% La", "family": "dipole layers between amorphous silica and largely crystalline hafnia", "design": {"dopant": "La", "codopant": "Bi", "share": 75}, "added_cations_1e14_per_cm2": {"Bi": 5.44, "La": 1.81}, "method": "Learned potentials made this structure. NEP89 quenched the two films, and PET-MAD relaxed them, and then, with every mass set to 25 u, melted the middle of the stack at 5000 K, held it at 3200 K for 4.5 ps, cooled it to 1400 K in 9 ps and then to 100 K, and relaxed it. r²SCAN at 500 eV (PAW, Γ point, dipole correction) then relaxed it for up to 12 steps, towards 0.12 eV/Å. Atoms tagged 0 stayed where the potentials put them, and those tagged 2 moved as one body. The undoped stacks' and crystalline oxides' values were calculated beforehand in the DFT code, with the same PAW files. A threshold shift is the vacuum step of a blank, which is the same stack with a layer of HfO₂, less this stack's.", "check_against_measurements": "This method missed its check: for six elements, differences between mean shifts were 0.32 V off, where 0.25 was allowed and predicting no change gives 0.44. That supports a large change's direction, and not its size. The other quantities are unchecked. No measured shift was compared for Bi.", "limits": "There is no silicon channel, gate metal or fixed charge, and the layer was put at the interface by hand. The potentials have no explicit long-range electrostatics. PET-MAD's energies favour large dipoles more than r²SCAN's do, so it probably exaggerates differences between layers. The slab's free faces can set its gap. The melt's height is fixed by an assumed volume for each oxide, which the added thickness mostly repeats.", "note": "This is one small glass. Its step scatters from glass to glass by 0.6 to 1.2 V, depending on the layer, so only the mean of many is a prediction. A state's shares are as the DFT code divides it among the atoms, and another division would give other shares.", "zero_of_the_shifts": "The blank only adds HfO₂ to HfO₂, which should shift nothing, yet its vacuum step lies 0.26 ± 0.05 V from that of the stack with no layer, for an unknown cause. So the zero of these shifts is unsure by about that much, and those from the blank were mostly more negative than the measured ones.", "threshold_shift_of_all_cells_V": {"mean": -0.705, "standard_error": 0.06, "cells": 126, "mean_from_the_stack_with_no_layer": -0.448}, "r2SCAN": {"vacuum_step_hafnia_less_silica_eV": -0.592, "slab_gap_eV": 3.739, "highest_filled_state_shares": {"O": 0.8, "Si": 0.0, "Hf": 0.01, "Bi": 0.17, "La": 0.02}, "lowest_empty_state_shares": {"O": 0.43, "Si": 0.01, "Hf": 0.03, "Bi": 0.49, "La": 0.05}, "threshold_shift_V": -1.088, "largest_force_left_eV_per_angstrom": 0.105, "dopants": {"Bi": {"effective_coordination_number": 3.48, "oxygen_bond_angstrom": 2.194, "share_of_its_oxygens_on_Si": 0.47, "share_of_its_oxygens_on_Hf": 0.41}, "La": {"effective_coordination_number": 6.33, "oxygen_bond_angstrom": 2.464, "share_of_its_oxygens_on_Si": 0.43, "share_of_its_oxygens_on_Hf": 0.57}}, "Si_O_Si_bridges": 42, "oxygens_on_one_Si": 12, "O_O_bonds": 0}, "structure_from_the_learned_potentials": {"cell_angstrom": [10.5, 10.5, 30.0], "elements": "O O Si O O Si O Si Si O O O Si O O O O O O O O O O Si O O O O O Si Si O Si Si O O O O Si O O O O Si Si O Si Si Si O O Si Si O Si O O O Si O O O Si O Si O O Si O O O Si O O Hf O O O Hf O Hf O O O O O O Hf O O Hf O O O O O Hf O Hf O Hf O Hf O Hf Hf O Hf Hf Hf O Hf O O Hf O O Hf O Hf O Hf O O O O O O O O Hf Hf O Hf O O O O Hf O Hf O O O Bi Bi La O O La O Bi O O O Bi O O O O O Bi O Bi", "tags": "10111001000001111011110001100110010111100010001010000010110100100001101012122121121112211211112112221122221222212121212211221221111211122221121211111111111111111111", "positions_angstrom": [[6.855, 7.147, 11.507], [4.267, 9.809, 8.963], [1.801, 0.906, 12.041], [1.546, 4.143, 16.152], [0.545, 4.707, 11.708], [1.011, 0.326, 6.916], [6.202, 9.382, 7.043], [7.074, 0.314, 12.401], [4.406, 6.244, 7.384], [1.91, 1.123, 5.814], [3.037, 5.492, 7.775], [6.726, 3.792, 5.355], [10.164, 8.204, 6.803], [1.199, 6.426, 10.029], [0.712, 2.107, 11.967], [0.988, 10.11, 12.543], [8.87, 3.407, 11.721], [7.624, 4.59, 7.773], [2.369, 8.686, 10.368], [7.858, 0.463, 13.805], [2.948, 1.172, 13.167], [2.511, 0.764, 10.57], [8.337, 10.475, 8.033], [10.288, 6.881, 9.344], [7.386, 8.302, 9.082], [1.777, 3.894, 9.469], [7.665, 9.556, 11.498], [5.408, 3.419, 7.637], [9.9, 5.67, 8.339], [0.732, 9.264, 17.323], [3.854, 4.415, 12.736], [10.489, 1.35, 7.621], [3.357, 1.663, 6.341], [1.666, 4.993, 10.622], [8.288, 2.269, 6.701], [0.024, 3.719, 13.957], [3.112, 5.046, 11.367], [1.176, 6.17, 14.645], [7.801, 8.131, 10.671], [9.252, 4.658, 5.851], [2.946, 2.609, 7.622], [0.332, 9.541, 6.19], [0.989, 8.703, 18.871], [2.288, 4.052, 7.95], [7.985, 3.82, 6.383], [8.599, 2.178, 9.337], [7.84, 2.777, 10.632], [4.647, 9.438, 7.422], [2.721, 10.01, 9.538], [0.233, 6.815, 6.168], [1.908, 10.267, 8.14], [6.268, 4.406, 8.626], [8.918, 1.454, 7.94], [4.84, 5.424, 6.019], [4.509, 1.62, 13.31], [10.433, 8.205, 8.417], [0.388, 0.313, 17.473], [6.687, 3.837, 10.085], [7.622, 9.087, 7.696], [9.283, 7.376, 10.549], [4.16, 0.255, 6.569], [5.475, 5.844, 8.593], [10.353, 3.406, 12.369], [4.175, 7.852, 7.175], [10.364, 5.351, 6.806], [8.543, 8.26, 6.644], [1.026, 4.237, 6.949], [1.287, 4.577, 14.585], [3.655, 8.28, 12.957], [4.233, 2.712, 5.425], [7.139, 1.579, 11.4], [5.255, 3.833, 6.04], [8.29, 0.701, 16.971], [6.696, 0.695, 24.585], [6.993, 2.521, 20.518], [6.699, 4.195, 24.595], [1.444, 0.693, 24.585], [3.306, 9.487, 19.099], [2.74, 9.436, 24.216], [8.452, 5.962, 18.935], [7.0, 5.984, 20.487], [9.466, 2.443, 22.826], [5.674, 0.748, 20.993], [5.632, 2.465, 19.003], [2.931, 0.78, 20.759], [9.137, 7.695, 24.637], [6.744, 5.942, 22.633], [4.288, 4.177, 19.272], [5.567, 4.255, 20.914], [6.74, 9.445, 22.628], [1.772, 5.952, 20.541], [8.264, 2.721, 18.762], [2.828, 4.133, 20.687], [5.725, 5.864, 18.792], [6.745, 2.452, 22.631], [4.554, 0.653, 17.234], [9.564, 4.263, 19.374], [1.492, 5.939, 22.633], [2.742, 2.439, 24.219], [6.696, 7.696, 24.586], [7.211, 9.541, 20.522], [8.804, 9.481, 19.122], [7.992, 9.442, 24.211], [4.212, 9.438, 22.826], [0.078, 0.693, 23.111], [7.993, 2.441, 24.215], [0.275, 2.604, 18.974], [7.993, 5.942, 24.218], [2.741, 5.937, 24.22], [0.078, 7.692, 23.112], [3.886, 7.689, 24.643], [4.439, 0.647, 19.329], [3.89, 4.187, 24.645], [8.134, 4.237, 20.822], [5.327, 7.689, 23.115], [0.316, 7.618, 20.983], [4.215, 5.94, 22.832], [9.423, 0.963, 18.786], [1.444, 7.689, 24.588], [0.081, 4.192, 23.116], [2.898, 7.674, 20.785], [1.841, 9.48, 20.562], [9.137, 0.69, 24.636], [9.464, 9.443, 22.82], [5.579, 7.524, 20.944], [3.885, 0.684, 24.638], [1.495, 2.449, 22.632], [6.511, 8.974, 15.854], [0.32, 4.228, 20.989], [3.174, 5.954, 18.957], [4.373, 7.759, 19.29], [5.332, 4.192, 23.119], [7.244, 4.278, 16.463], [1.655, 2.385, 20.458], [10.062, 8.103, 17.088], [4.217, 2.442, 22.832], [1.491, 9.44, 22.629], [9.14, 4.19, 24.639], [5.326, 0.69, 23.113], [8.112, 7.693, 20.728], [9.634, 7.635, 19.263], [1.448, 4.192, 24.594], [8.164, 0.878, 20.529], [9.465, 5.942, 22.829], [1.65, 8.164, 12.331], [2.995, 2.428, 16.502], [6.561, 2.192, 16.68], [4.866, 5.611, 13.08], [4.19, 7.667, 17.177], [1.81, 6.545, 16.869], [4.8, 1.963, 14.869], [8.409, 9.671, 15.483], [2.678, 4.108, 13.814], [0.397, 0.606, 20.749], [1.92, 8.915, 16.309], [4.396, 9.372, 15.894], [4.612, 3.013, 12.434], [3.065, 2.428, 18.791], [5.806, 9.436, 19.127], [5.459, 0.39, 12.776], [0.484, 5.852, 18.911], [5.831, 5.707, 16.547], [4.373, 4.05, 17.077], [4.749, 7.101, 11.532]]}, "structure_after_r2SCAN": {"cell_angstrom": [10.5, 10.5, 30.0], "elements": "O O Si O O Si O Si Si O O O Si O O O O O O O O O O Si O O O O O Si Si O Si Si O O O O Si O O O O Si Si O Si Si Si O O Si Si O Si O O O Si O O O Si O Si O O Si O O O Si O O Hf O O O Hf O Hf O O O O O O Hf O O Hf O O O O O Hf O Hf O Hf O Hf O Hf Hf O Hf Hf Hf O Hf O O Hf O O Hf O Hf O Hf O O O O O O O O Hf Hf O Hf O O O O Hf O Hf O O O Bi Bi La O O La O Bi O O O Bi O O O O O Bi O Bi", "tags": "10111001000001111011110001100110010111100010001010000010110100100001101012122121121112211211112112221122221222212121212211221221111211122221121211111111111111111111", "positions_angstrom": [[6.858, 7.091, 11.489], [4.267, 9.809, 8.963], [1.649, 0.756, 11.952], [1.637, 4.015, 15.854], [0.345, 4.538, 11.545], [1.011, 0.326, 6.916], [6.202, 9.382, 7.043], [6.91, 0.232, 12.178], [4.406, 6.244, 7.384], [1.91, 1.123, 5.814], [3.037, 5.492, 7.775], [6.726, 3.792, 5.355], [10.164, 8.204, 6.803], [1.166, 6.41, 10.048], [0.54, 1.93, 11.812], [0.869, 9.953, 12.466], [8.679, 3.235, 11.786], [7.624, 4.59, 7.773], [2.465, 8.604, 10.41], [7.521, 0.519, 13.634], [2.852, 0.995, 13.036], [2.409, 0.683, 10.513], [8.337, 10.475, 8.033], [10.288, 6.881, 9.344], [7.386, 8.302, 9.082], [1.729, 3.854, 9.433], [7.711, 9.498, 11.45], [5.408, 3.419, 7.637], [9.9, 5.67, 8.339], [0.938, 9.08, 16.434], [3.794, 4.16, 12.45], [10.489, 1.35, 7.621], [3.357, 1.663, 6.341], [1.536, 4.936, 10.581], [8.288, 2.269, 6.701], [-0.022, 3.49, 13.832], [2.968, 5.051, 11.315], [1.276, 5.911, 14.108], [7.801, 8.071, 10.65], [9.252, 4.658, 5.851], [2.946, 2.609, 7.622], [0.332, 9.541, 6.19], [1.322, 8.421, 17.921], [2.288, 4.052, 7.95], [7.985, 3.82, 6.383], [8.599, 2.178, 9.337], [7.734, 2.713, 10.584], [4.647, 9.438, 7.422], [2.716, 9.925, 9.532], [0.233, 6.815, 6.168], [1.908, 10.267, 8.14], [6.268, 4.406, 8.626], [8.918, 1.454, 7.94], [4.84, 5.424, 6.019], [4.404, 1.461, 12.81], [10.433, 8.205, 8.417], [0.685, 0.134, 16.667], [6.656, 3.851, 10.082], [7.622, 9.087, 7.696], [9.279, 7.339, 10.546], [4.16, 0.255, 6.569], [5.475, 5.844, 8.593], [10.217, 3.232, 12.261], [4.175, 7.852, 7.175], [10.364, 5.351, 6.806], [8.543, 8.26, 6.644], [1.026, 4.237, 6.949], [1.301, 4.331, 14.309], [3.786, 7.98, 12.974], [4.233, 2.712, 5.425], [6.938, 1.469, 11.146], [5.255, 3.833, 6.04], [8.496, 0.386, 16.335], [7.017, 0.512, 23.766], [7.32, 2.351, 19.695], [7.02, 4.011, 23.776], [1.766, 0.51, 23.767], [3.605, 9.316, 18.282], [3.062, 9.252, 23.398], [8.752, 5.772, 18.103], [7.32, 5.793, 19.668], [9.787, 2.259, 22.007], [5.999, 0.567, 20.181], [5.954, 2.295, 18.194], [3.231, 0.567, 19.976], [9.459, 7.511, 23.819], [7.065, 5.758, 21.815], [4.618, 4.003, 18.486], [5.902, 4.08, 20.108], [7.062, 9.261, 21.809], [2.085, 5.763, 19.756], [8.595, 2.542, 17.933], [3.151, 3.951, 19.9], [6.029, 5.712, 17.989], [7.066, 2.268, 21.813], [4.837, 0.523, 16.451], [9.894, 4.076, 18.546], [1.814, 5.756, 21.815], [3.064, 2.255, 23.4], [7.018, 7.513, 23.768], [7.53, 9.36, 19.726], [9.16, 9.307, 18.419], [8.313, 9.258, 23.393], [4.534, 9.254, 22.007], [0.4, 0.509, 22.293], [8.314, 2.257, 23.397], [0.608, 2.409, 18.203], [8.314, 5.758, 23.4], [3.063, 5.753, 23.402], [0.399, 7.508, 22.294], [4.207, 7.505, 23.825], [4.747, 0.472, 18.548], [4.212, 4.004, 23.827], [8.472, 4.058, 19.996], [5.648, 7.506, 22.297], [0.642, 7.488, 20.149], [4.536, 5.756, 22.014], [9.745, 0.783, 18.03], [1.766, 7.505, 23.77], [0.403, 4.009, 22.297], [3.209, 7.516, 19.995], [2.113, 9.273, 19.709], [9.458, 0.506, 23.818], [9.785, 9.26, 22.001], [5.912, 7.351, 20.15], [4.206, 0.5, 23.82], [1.816, 2.265, 21.813], [6.76, 8.484, 15.24], [0.641, 4.061, 20.174], [3.502, 5.788, 18.226], [4.693, 7.595, 18.534], [5.653, 4.008, 22.301], [7.535, 4.132, 15.587], [1.987, 2.196, 19.672], [10.128, 8.055, 16.257], [4.539, 2.258, 22.013], [1.812, 9.256, 21.811], [9.462, 4.007, 23.82], [5.648, 0.506, 22.295], [8.429, 7.492, 19.924], [9.916, 7.442, 18.455], [1.769, 4.008, 23.775], [8.478, 0.714, 19.747], [9.786, 5.758, 22.011], [1.704, 8.025, 12.433], [3.25, 2.243, 15.837], [6.9, 2.017, 15.82], [4.922, 5.237, 12.853], [4.409, 7.5, 16.424], [2.208, 6.397, 16.242], [4.961, 2.012, 14.208], [8.585, 9.38, 14.863], [2.651, 3.742, 13.525], [0.699, 0.398, 19.908], [2.029, 8.678, 15.316], [4.698, 9.159, 15.15], [4.344, 2.768, 11.806], [3.403, 2.232, 18.066], [6.121, 9.248, 18.327], [5.258, 0.141, 12.318], [0.792, 5.703, 18.138], [6.126, 5.554, 15.712], [4.61, 3.925, 16.325], [4.766, 6.906, 11.432]]}, "run_times": ["melt and quench of 2 cells with the learned potential PET-MAD, 64 runs (164 atoms): 2,636 to 8,797 s each on 4 vCPUs (AMD EPYC, Intel Xeon).", "r²SCAN relaxation, 127 runs (164 atoms): 116 to 1,249 s each on 16 vCPUs (AMD EPYC, Intel Xeon).", "HSE06 single point, 4 runs (164 atoms): 659 to 1,110 s each on 16 vCPUs (Intel Xeon)."]}